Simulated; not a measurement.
{"formula": "CdSc2Se4", "space_group": "Fd-3m", "property": "surface energy and band edges", "of": {"face": "(1 1 0)", "termination": "half a plane of Sc, with Se at 0.15 Å beneath it as cut"}, "method": {"name": "r²SCAN+rVV10 on a slab, with HSE06 for the band edges that are marked so", "program": "dft", "known_error": "In our tests on ten faces, ionisation energies were on average 0.4 eV off in HSE06 and 0.8 in r²SCAN, and up to 1.1 and 1.7 too low (MgO), and seven faces' affinities 0.3 and 0.4 eV off on average, and up to 0.9 and 1.2; the surface energy is untested."}, "notes": ["The band edges are the crystal's own, and leave out the face's states in the gap.", "The cut leaves half of one plane on each side, and a face that ends in a whole plane can have very different values.", "The cut breaks 6.7 Sc–Se (2.70 Å) and 4.5 Cd–Se (2.62 Å) bonds per nm², for the two new faces together.", "The slab is bare and stoichiometric. A learned potential (PET-OMat) chose its cut and starting positions, from which r²SCAN+rVV10 relaxed it, with its middle held. A reconstruction may have been missed."], "caution": "Some of these results are doubtful; see the notes after them.", "values": {"surface_energy_J_per_m2": 0.99, "ionisation_energy_eV": 5.22, "electron_affinity_eV": 4.37, "ionisation_energy_hse06_eV": 5.48, "electron_affinity_hse06_eV": 4.13, "gap_at_face_eV": 0.62, "filled_surface_states_above_valence_top_eV": 0.24, "tensile_surface_stress_averaged_over_directions_N_per_m": 0.0, "outer_atoms_move_out_from_slab_middle_A": {"Sc": -0.26}}, "structure": {"origin_choice": 2, "cell": {"a": 11.229}, "sites": [["Cd", "8a", 0.125, 0.125, 0.125], ["Sc", "16d", 0.5, 0.5, 0.5], ["Se", "32e", 0.2596, 0.2596, 0.2596]], "relaxed_in": "r²SCAN+rVV10", "starting_structure": "a calculated one from the Materials Project", "slab": {"atoms": 70, "thickness_A": 19.9, "surface_cell": {"a": 7.94, "b": 11.23, "gamma": 90.0}}}, "ground_state": {"method": "r²SCAN+rVV10", "program": "dft", "energy_above_hull_meV_per_atom": 0, "magnetic_order": "none"}, "notes_on_the_results": {"notes": ["Relaxing moves Cd atoms by up to 1.2 Å, so the values are of a face that has rearranged, and may no longer end as it was cut.", "Another cut of this face, which the learned potential puts about as low or lower, wasn't calculated to the end or failed a check.", "The remaining notes are on the crystal's structure and ground state.", "At its size, the gap in r²SCAN+rVV10 is typically 20 to 40% too narrow, by our tests, and can be under half the real one."]}, "run_times": {"this_property": ["The learned potential PET-OMat, first guess at the structure, which DFT may not use (14 atoms): 9 s on 4 vCPUs (Intel Xeon).", "The learned potential PET-OMat, screening and relaxations of candidate slabs, 3 runs (at most 128 atoms): from 1.8 min (1 face) to 7.0 min (8 faces) on 16 vCPUs (AMD EPYC), summing to 11 min.", "r²SCAN+rVV10 single point, 8 runs: from 30 s (14 atoms, 108 k-points) to 9.2 min (42 atoms, 49 k-points, cell with vacuum) on 4 vCPUs, summing to 23 min.", "r²SCAN+rVV10 single point, 15 runs: from 29 s (56 atoms, 6 k-points, cell with vacuum) to 4.2 min (84 atoms, 8 k-points, cell with vacuum) on 16 vCPUs, summing to 23 min.", "r²SCAN+rVV10 single point (28 atoms, 336 k-points): 6 s on one H100 GPU.", "r²SCAN+rVV10 relaxation in a fixed cell, 5 runs (6 k-points, cell with vacuum): from 46 s (42 atoms, 8 steps) to 2.0 min (56 atoms, 10 steps) on 16 vCPUs (AMD EPYC), summing to 7.0 min.", "r²SCAN+rVV10 relaxation in a fixed cell (84 atoms, 6 k-points, cell with vacuum, 7 steps): 9 s on one H100 GPU.", "r²SCAN+rVV10 single point with band energies (84 atoms, 8 k-points, bands at 14 k-points, cell with vacuum): 10 s on one H100 GPU.", "r²SCAN+rVV10 single point with band energies (14 atoms, 4×4×4 k-mesh, bands at 1 k-point): 17 s on 4 vCPUs (Intel Xeon Platinum 8259CL).", "r²SCAN+rVV10 single point with band energies, 2 runs (12 k-points, bands at 14 k-points, cell with vacuum): 1.9 min (70 atoms) and 2.1 min (84 atoms) on 16 vCPUs (AMD EPYC).", "HSE06 single point (14 atoms, 4×4×4 k-mesh): 27 s on 16 vCPUs (AMD EPYC).", "HSE06 single point, 3 runs (6 k-points, cell with vacuum): from 3.1 min (42 atoms) to 6.5 min (56 atoms) on 16 vCPUs (AMD EPYC), summing to 16 min.", "Together these used 18 vCPU-hours and 26 s of an H100.", "These runs were for 6 cuts of its faces together."]}}